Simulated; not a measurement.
{"formula": "Co2TeO6", "space_group": "P4_2/mnm", "property": "band gap under pressure", "method": {"name": "r²SCAN+U (U = 2.3 eV on Co), from cells of slightly less and more volume with the shape and atoms relaxed, at 0 K", "program": "dft", "known_error": "In our tests of r²SCAN on nine mostly stiff crystals without moments, the gap's dE/d ln V was on average 1.0 eV from the measured one and its dE/dP 7 meV per GPa, though a soft crystal's error per GPa can be many times that."}, "notes": ["The slopes leave out spin–orbit coupling, which can change them.", "The remaining notes are on the crystal's structure and ground state.", "In a compound of low-spin Fe, Co or Ni without moments, the gap in r²SCAN+U can be too wide as well as too narrow."], "structure": {"cell": {"a": 4.426, "c": 8.807}, "sites": [["Co", "4e", 0, 0, 0.3339], ["Te", "2a", 0, 0, 0], ["O", "4f", 0.3089, 0.3089, 0], ["O", "8j", 0.3042, 0.3042, 0.3318]], "relaxed_in": "r²SCAN+U (U = 2.3 eV on Co)", "starting_structure": "a guess, made by putting other elements into another crystal's structure, and relaxing or resizing it with learned potentials"}, "values": {"gap_slope_with_pressure_meV_per_GPa": 13.8, "gap_slope_with_log_volume_eV": -3.33, "least_direct_gap_slope_with_log_volume_eV": -3.41, "hydrostatic_bulk_modulus_GPa": 242}, "ground_state": {"method": "r²SCAN+U", "program": "dft", "energy_above_hull_meV_per_atom": 1, "band_gap_eV": 1.57, "band_gap_with_spin_orbit_eV": 1.57, "magnetic_order": "none"}, "notes_on_the_results": {"notes": ["With 2% less and more volume (steps of 0.02 in ln V), and the shape and atoms relaxed, the pressure changes by +5.07 and −4.60 GPa, which is a bulk modulus of 242 GPa. Each 1% of volume changes a by 0.38% and c by 0.23%.", "The r²SCAN+U gap changes by +67 meV when squeezed and by −66 meV when stretched, so dE/d ln V is −3.33 eV and dE/dP is 13.8 meV per GPa.", "The least direct gap changes by +68 meV when squeezed and by −68 meV when stretched, so its dE/d ln V is −3.41 eV and its dE/dP is 14.1 meV per GPa."]}, "run_times": {"this_property": ["r²SCAN+U relaxation in a fixed cell, 5 runs (18 atoms, 216 k-points): from 8 s (1 step) to 13 s (4 steps) on 16 vCPUs (AMD EPYC), summing to 52 s.", "r²SCAN+U single point with band energies, 3 runs (18 atoms, 216 k-points, bands at 34 k-points): 23 s each on 4 vCPUs (Intel Xeon), summing to 69 s.", "Together these used 18 vCPU-minutes."]}}